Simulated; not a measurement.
{"material": "amorphous Al₅₀Hf₂₉Sc₂₁ oxide", "nominal_atomic_percent": {"Al": 18.9, "Hf": 10.96, "O": 62.19, "Sc": 7.94}, "how_its_cells_were_made": "The learned potential PET-MAD-S 1.6 cooled 6 melts of about 100 atoms (starting temperature 4100 to 4500 K) at 90 to 98 K/ps, with its pressure corrected to DFT's, to 45% of their starting temperature, and then to 300 K in a few ps. VASP, in r²SCAN+rVV10 without spin, then relaxed each glass's atoms and volume at 0 K. Springs kept the hot anions from pairing. So fast a quench leaves more disorder than a real glass has, and the composition may really crystallise or unmix.", "cell": "Number 1 of 6. One cell's values scatter about the glass's.", "atoms_in_the_cell": {"Al": 18, "Hf": 11, "O": 61, "Sc": 8}, "structure": {"method": "A learned potential's quench, last relaxed in r²SCAN+rVV10 by our DFT code.", "cubic_cell_side_angstrom": 10.397, "positions_angstrom": {"Al": [[6.57, 9.03, 1.13], [5.86, 8.01, 8.76], [9.86, 8.71, 1.64], [6.3, 0.57, 3.51], [3.85, 6.12, 7.23], [3.1, 4.27, 1.64], [8.41, 7.6, 7.13], [2.66, 3.96, 6.65], [1.63, 9.8, 7.2], [8.53, 9.79, 9.35], [6.44, 3.98, 1.32], [8.69, 4.39, 5.21], [6.69, 1.3, 7.17], [6.99, 2.24, 9.86], [0.22, 3.25, 0.36], [1.79, 5.62, 9.62], [5.52, 6.38, 2.46], [9.56, 5.19, 8.04]], "Hf": [[8.92, 2.32, 2.93], [10.1, 2.24, 7.87], [9.46, 10.35, 5.33], [1.61, 2.47, 3.65], [8.35, 7.59, 3.61], [4.08, 0.16, 8.97], [5.71, 3.74, 4.92], [3.44, 8.2, 1.04], [1.67, 9.11, 3.62], [6.41, 4.76, 8.02], [3.99, 1.0, 5.29]], "O": [[3.38, 0.01, 0.67], [3.42, 8.24, 3.16], [8.01, 0.68, 3.75], [1.34, 9.06, 1.61], [9.71, 6.89, 1.69], [9.04, 5.86, 4.22], [1.72, 4.37, 0.44], [9.27, 8.73, 8.17], [4.4, 8.69, 9.46], [5.85, 10.39, 1.93], [9.54, 4.23, 1.51], [2.29, 5.48, 5.78], [5.73, 10.37, 7.82], [2.59, 0.54, 3.88], [8.0, 6.0, 8.53], [1.72, 8.0, 7.58], [0.12, 6.17, 9.27], [4.09, 7.28, 5.9], [7.07, 8.86, 9.83], [10.18, 3.64, 4.04], [8.37, 8.47, 5.44], [2.07, 4.53, 3.13], [5.28, 1.53, 9.99], [3.72, 6.06, 1.83], [5.22, 2.0, 3.56], [9.94, 9.04, 3.42], [1.88, 10.0, 9.06], [0.05, 1.23, 4.2], [5.43, 7.74, 1.26], [6.68, 7.9, 7.22], [0.15, 1.94, 1.71], [2.67, 5.2, 8.2], [8.26, 1.1, 9.3], [5.52, 2.05, 6.06], [3.21, 0.21, 6.96], [0.71, 1.93, 9.65], [2.21, 7.19, 10.27], [9.33, 3.88, 6.8], [4.57, 4.46, 6.73], [5.45, 10.05, 4.76], [1.4, 2.98, 7.28], [8.05, 8.73, 1.91], [8.27, 1.08, 6.48], [9.7, 6.43, 6.72], [6.74, 2.77, 8.12], [7.06, 4.87, 6.07], [3.02, 2.84, 5.17], [2.68, 2.39, 1.92], [5.15, 6.34, 8.51], [9.6, 3.89, 9.35], [1.01, 9.16, 5.54], [6.37, 7.42, 3.76], [7.59, 3.45, 4.1], [7.34, 2.43, 1.4], [4.97, 5.21, 3.82], [9.89, 9.57, 0.1], [6.99, 5.57, 1.81], [6.93, 4.17, 10.04], [4.75, 3.68, 1.33], [0.22, 0.48, 7.04], [1.24, 7.02, 3.92]], "Sc": [[0.7, 8.21, 9.26], [8.64, 5.54, 0.3], [3.15, 6.21, 3.99], [1.01, 7.04, 5.99], [4.51, 1.58, 1.52], [5.74, 8.23, 5.48], [0.18, 5.4, 2.93], [1.34, 0.52, 0.47]]}}, "density": {"method": "The volume that VASP's r²SCAN+rVV10 gave after the learned potential's quench.", "known_error": "It was 4% from the measured density (root mean square) in 45 oxide glasses and dense films.", "g_per_cm3": 5.59}, "thermal_conductivity": {"method": "Calculated by the harmonic theory of Allen and Feldman, in r²SCAN+rVV10 without spin, by our plane-wave PAW DFT code. That relaxed the cell's atoms again at its volume, to 0.003 eV/Å, and found its force constants by perturbation theory, at 500 eV and Γ. They were interpolated to 4×4×4 wavevectors, with the long-ranged forces of the Born charges. A mode's diffusivity sums its couplings to the others by the heat flux, and we gave that sum's delta function a Gaussian's standard deviation of 1.3 meV, which is four spacings of the lower half of the modes. The modes have Bose–Einstein statistics, and the structure is frozen at every temperature. Anharmonicity, the long free paths of sound waves, any electrons' heat and a film's interfaces are left out.", "known_error": "It usually reads low, and it failed its check on films. For about 55 bulk oxide glasses at room temperature, it gave a median 0.8 of the measured value, and 0.65 to 1.1 for eight in ten. About a quarter of those were measured as diffusivities, which we multiplied by our own heat capacities. For 19 oxide and nitride films the median was 0.8 too, but that range was 0.5 to 1.6, and it predicted the changes between one laboratory's films no better than assuming none. In–Zn and In–Ga–Zn oxides read 0.45 to 0.75, and no oxide of Hf or Zr could be checked. Other temperatures are nearly unchecked, and the cold values can be much lower still, as Si₃N₄'s was at 100 K.", "cautions": ["Some of these results are doubtful; see the notes after them."], "at_300_k_w_per_m_k": 1.06, "along_x_y_and_z_at_300_k_w_per_m_k": [1.05, 1.05, 1.08], "by_temperature_w_per_m_k": {"100 K": 0.453, "150 K": 0.675, "200 K": 0.845, "250 K": 0.971, "300 K": 1.06, "400 K": 1.18, "500 K": 1.24, "600 K": 1.28}, "notes_on_the_results": {"cautions": ["In this cell, some interpolated modes away from Γ are imaginary, and are left out."]}}, "dielectric_response": {"method": "Perturbation theory in r²SCAN+rVV10 by our DFT code, on a shifted 2×2×2 mesh, with the ions' part from the harmonic modes at Γ. One soft mode can dominate that part in a cell.", "known_error": "These weren't themselves checked against measurements. In 356 oxide cells both constants were a median 2% above those of a method in VASP, whose static constant erred by about 25% against measured oxides. That one was 1.6 to 1.8 times too high for five of nine films with much La or Zr, and only 0.4 to 0.6 of the four highest measured constants, those of Nb₂O₅, SrTa₂O₆, LaLuO₃ and a bismuth borate.", "electronic_dielectric_constant": 3.66, "static_dielectric_constant": 14.4, "mean_born_charges_e": {"Al": 2.92, "Hf": 4.71, "O": -2.19, "Sc": 3.63}}, "run_times": ["r²SCAN+rVV10 relaxation, perturbation theory with a field and Allen–Feldman sums in our DFT code (98 atoms): 524 s on 16 vCPUs (AMD EPYC)."]}